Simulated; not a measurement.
{"formula": "AgCuGa2Te2Se2", "space_group": "C2", "property": "phonon spectrum", "method": {"name": "harmonic phonons by finite displacements in r²SCAN+rVV10", "program": "The DFT code for the forces and phonopy 4.13 for the dynamical matrices, with our own scripts for the force constants, their interpolation and the sums", "known_error": "In our tests of r²SCAN on insulators without moments, the highest optical frequency at Γ, without any longitudinal shift, was typically 1.3% from the measured one (91 crystals) and the entropy at 298 K 1.2% (62), with nine in ten within about 6 and 4%, but one soft polar mode was 30% too low. Those tests had phonopy's usual interpolation, and not this one, which hasn't been tested against measurement. It's least sure for the softest sound waves, which it can make too stiff or too soft, and so for the displacements, above all in layers, chains or molecules."}, "notes": ["The force constants are from frozen waves at 6 distinct wavevectors, on a superlattice that is at least 11 Å across.", "The LO–TO splitting is from Born charges and ε∞ found by perturbation theory with r²SCAN.", "The optical frequencies at Γ are without the shift of the longitudinal modes.", "The sums over the modes are given whether or not the crystal survives to each temperature, and leave out anharmonicity and thermal expansion.", "An instability between the calculated wavevectors could be missed, as could a weak one to a uniform strain.", "The Debye temperature is that of a Debye spectrum with the same mean frequency, and can lie far from the usual one, which rests on the sound waves.", "Wavevectors q are in the reciprocal axes of the conventional cell. After ≡ comes the shortest equivalent one.", "The values leave out spin–orbit coupling.", "The remaining notes are on the crystal's structure and ground state.", "r²SCAN+rVV10 puts Cu's and Ag's filled d levels too high, so such a compound's gap is typically 0.6 to 1.1 eV too narrow, and can close.", "With spin–orbit coupling a gap in r²SCAN+rVV10 is usually too narrow, so it needn't be nearer the real one than the gap without."], "values": {"has_imaginary_modes": false, "highest_frequency_cm-1": 243, "optical_frequencies_at_gamma_cm-1": [36, 42, 61, 75, 76, 82, 128, 137, 142, 152, 162, 163, 166, 171, 172, 211, 212, 215, 219, 228, 231], "highest_longitudinal_frequency_at_gamma_cm-1": 243, "frequencies_at_zone_boundary_cm-1": {"q = (1, 0, 1/2)": [32, 39, 40, 42, 49, 50, 71, 71, 116, 119, 133, 134, 146, 162, 165, 167, 169, 180, 208, 218, 219, 223, 233, 234], "q = (1, 0, 0) ≡ (0, 1, 0)": [33, 37, 48, 48, 52, 58, 63, 64, 97, 106, 130, 142, 154, 163, 163, 169, 170, 175, 207, 218, 219, 230, 238, 243], "q = (0, 0, 1/2)": [33, 38, 40, 44, 45, 53, 71, 73, 117, 118, 125, 135, 155, 161, 162, 168, 173, 175, 210, 215, 221, 223, 229, 239], "q = (1/2, 1/2, 0)": [38, 40, 46, 57, 60, 68, 73, 78, 103, 105, 126, 132, 149, 156, 158, 167, 174, 179, 205, 217, 222, 226, 230, 240], "q = (1/2, 1/2, 1/2)": [39, 41, 45, 58, 61, 66, 76, 78, 101, 104, 129, 132, 149, 152, 162, 168, 174, 178, 204, 213, 224, 228, 232, 237]}, "dispersion_cm-1": {"(ζ, 0, 0)": {"ζ = 0": [0, 0, 0, 36, 42, 61, 75, 76, 82, 128, 138, 142, 152, 162, 164, 166, 171, 172, 212, 214, 218, 221, 231, 239], "ζ = 1/4*": [26, 29, 40, 46, 50, 61, 71, 76, 82, 126, 132, 140, 150, 160, 162, 167, 170, 177, 208, 216, 220, 224, 230, 239], "ζ = 1/2*": [38, 42, 44, 53, 64, 68, 71, 77, 95, 119, 120, 134, 149, 155, 159, 167, 174, 179, 205, 217, 222, 227, 229, 240], "ζ = 3/4*": [37, 42, 46, 55, 57, 62, 65, 69, 103, 110, 127, 132, 153, 157, 161, 166, 176, 177, 210, 212, 222, 227, 236, 240], "ζ = 1": [33, 37, 48, 48, 52, 58, 63, 64, 97, 106, 130, 142, 154, 163, 163, 169, 170, 175, 207, 218, 219, 230, 238, 243]}, "(0, ζ, 0)": {"ζ = 0": [0, 0, 0, 36, 42, 61, 76, 76, 82, 128, 137, 143, 152, 162, 163, 170, 172, 172, 211, 215, 217, 219, 228, 244], "ζ = 1/4*": [14, 14, 26, 37, 42, 60, 74, 74, 80, 128, 138, 142, 152, 159, 163, 171, 172, 173, 210, 217, 217, 221, 230, 243], "ζ = 1/2*": [25, 27, 40, 43, 47, 61, 69, 70, 74, 129, 134, 140, 153, 158, 163, 171, 171, 175, 208, 217, 218, 225, 233, 243], "ζ = 3/4*": [32, 35, 45, 47, 49, 63, 66, 67, 80, 120, 130, 142, 154, 161, 163, 170, 170, 175, 207, 217, 219, 229, 236, 243], "ζ = 1": [33, 37, 48, 48, 52, 58, 63, 64, 97, 106, 130, 142, 154, 163, 163, 169, 170, 175, 207, 218, 219, 230, 238, 243]}, "(0, 0, ζ)": {"ζ = 0": [0, 0, 0, 36, 42, 61, 75, 76, 82, 128, 138, 142, 152, 162, 164, 166, 171, 173, 212, 213, 215, 221, 231, 242], "ζ = 1/8*": [16, 21, 37, 38, 45, 62, 72, 78, 81, 127, 134, 142, 151, 161, 163, 168, 169, 175, 210, 213, 216, 222, 231, 242], "ζ = 1/4*": [29, 39, 39, 45, 61, 66, 71, 74, 80, 124, 129, 140, 150, 159, 165, 167, 171, 176, 209, 215, 218, 223, 230, 241], "ζ = 3/8*": [35, 41, 42, 43, 54, 57, 65, 77, 99, 124, 128, 136, 152, 159, 165, 168, 173, 174, 209, 215, 220, 223, 230, 239], "ζ = 1/2": [33, 38, 40, 44, 45, 53, 71, 73, 117, 118, 125, 135, 155, 161, 162, 168, 173, 175, 210, 215, 221, 223, 229, 239]}}, "density_of_states": {"bin_width_cm-1": 20, "percent_of_modes": [0, 7, 14, 13, 2, 4, 10, 9, 16, 1, 10, 14, 1]}, "mean_frequency_cm-1": 135, "mean_frequency_by_element_cm-1": {"Ag": 83, "Cu": 116, "Ga": 166, "Te": 121, "Se": 152}, "debye_temperature_of_the_mean_frequency_K": 258, "widest_gap_cm-1": 21, "branch_groups": [{"branches": 18, "range_cm-1": [0, 182], "kinetic_energy_percent": {"Te": 29, "Se": 24, "Ag": 17, "Cu": 17, "Ga": 14}}, {"branches": 6, "range_cm-1": [203, 243], "kinetic_energy_percent": {"Ga": 58, "Se": 27, "Te": 14}}], "zero_point_energy_meV_per_atom": 25.0, "vibrational_free_energy_meV_per_atom": {"50 K": 24, "100 K": 17, "200 K": -8, "298 K": -45, "600 K": -201, "1000 K": -468}, "vibrational_entropy_J_per_K_mol_atoms": {"50 K": 7.0, "100 K": 16.8, "200 K": 31.1, "298 K": 40.5, "600 K": 57.5, "1000 K": 70.2}, "isochoric_heat_capacity_J_per_K_mol_atoms": {"50 K": 10.2, "100 K": 18.0, "200 K": 22.7, "298 K": 23.9, "600 K": 24.7, "1000 K": 24.8}, "isochoric_specific_heat_at_298_K_J_per_g_K": 0.264, "mean_on_site_force_constant_N_per_m": {"Ag": 59, "Cu": 60, "Ga": 135, "Te": 137, "Se": 126}, "rms_displacement_along_one_axis_at_298_K_Å": {"Ag": 0.157, "Cu": 0.143, "Ga": 0.111, "Te": 0.11, "Se": 0.111}, "rms_displacement_along_one_axis_at_0_K_Å": {"Ag": 0.052, "Cu": 0.055, "Ga": 0.046, "Te": 0.04, "Se": 0.044}, "rms_displacement_by_axis_at_298_K_Å": {"Ag": {"a": 0.157, "b": 0.155, "c": 0.165}, "Cu": {"a": 0.15, "b": 0.14, "c": 0.148}, "Ga": {"a": 0.114, "b": 0.108, "c": 0.113}, "Te": {"a": 0.112, "b": 0.111, "c": 0.107}, "Se": {"a": 0.108, "b": 0.114, "c": 0.11}}}, "structure": {"cell": {"a": 8.38, "b": 11.56, "c": 5.911, "beta": 134.21}, "sites": [["Ag", "2a", 0, 0, 0], ["Cu", "2b", 0, 0.7792, 0.5], ["Ga", "2a", 0, 0.5096, 0], ["Ga", "2b", 0, 0.2717, 0.5], ["Te", "4c", 0.2378, 0.6477, 0.9853], ["Se", "4c", 0.2315, 0.3855, 0.466]], "relaxed_in": "r²SCAN+rVV10", "starting_structure": "a calculated one from the Materials Project"}, "ground_state": {"method": "r²SCAN+rVV10", "program": "dft", "energy_above_hull_meV_per_atom": 34, "magnetic_order": "none"}, "notes_on_the_results": {"notes": ["For the interpolation, each force constant, apart from the dipoles' part, which is summed by Ewald's method, is shared among its pair's periodic images, with weights that fall as the seventh power of their distance, and the shares are then adjusted to meet Born and Huang's conditions of rotational invariance and zero stress. That leaves the modes at the superlattice's own wavevectors as they were calculated.", "The zone's boundary is listed only where a wave doubles the cell. The softest mode there has 45% of its kinetic energy on Te and 43% on Ag, and moves the atoms mostly along a. Ag moves furthest.", "The dispersion's lines are in the reciprocal axes of the conventional cell, and run from Γ up to the wave that doubles the primitive cell. A point with * is interpolated, which is least sure for the lowest branches, and can make a real mode imaginary, or an imaginary one real. At ζ = 0 the longitudinal modes have their shift for that direction."]}, "run_times": {"this_property": ["r²SCAN+rVV10 single point, 117 runs: from 12 s (8 atoms, 256 k-points) to 40 s (16 atoms, 128 k-points) on 16 vCPUs (AMD EPYC), summing to 58 min.", "r²SCAN DFPT permittivity and Born charges with their ground state (8 atoms, 200 k-points, further k-points of its own for the field's response): 1.9 min on 16 vCPUs (AMD EPYC).", "phonopy, phonon spectrum and thermal properties from given force constants (8 atoms): 2 s on 4 vCPUs (Intel Xeon).", "phonopy, phonon spectrum and thermal properties from given force constants (8 atoms): 16 s on 1 vCPU (Intel Xeon).", "phonopy, phonon density of states from given force constants (8 atoms): 7 s on 1 vCPU (Intel Xeon).", "phonopy, phonon dispersion from given force constants (8 atoms): 1 s on 1 vCPU (Intel Xeon).", "Together these used 16 vCPU-hours."]}}